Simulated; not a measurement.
{"formula": "AgP2", "space_group": "C2/m", "property": "electric field gradients and quadrupole couplings", "method": {"name": "r²SCAN", "program": "dft", "known_error": "In our tests on 74 crystals, 83 quadrupole couplings of various elements lay typically 10% from the measured ones, and within 25% four times in five, though small ones can be far off."}, "notes": ["The gradients are for atoms at rest. Vzz is the tensor's principal value of largest size. A site's number counts its element's sites in the structure's order."], "caution": "Some of these results are doubtful; see the notes after them.", "structure": {"cell": {"a": 13.272, "b": 3.296, "c": 5.027, "beta": 95.62}, "sites": [["Ag", "4i", 0.1727, 0, 0.3491], ["P", "4i", 0.1323, 0, 0.8346], ["P", "4i", 0.4814, 0, 0.2106]], "relaxed_in": "r²SCAN", "starting_structure": "a calculated one from the Alexandria database"}, "values": {"sites": {"Ag": {"Vzz_1e21_V_per_m2": -13.8, "asymmetry": 0.22, "Vzz_axis": "along c (towards a neighbouring P)"}, "P1": {"Vzz_1e21_V_per_m2": -6.38, "asymmetry": 0.63}, "P2": {"Vzz_1e21_V_per_m2": -5.59, "asymmetry": 0.1}}}, "ground_state": {"method": "r²SCAN", "program": "dft", "energy_above_hull_meV_per_atom": 84, "magnetic_order": "none"}, "notes_on_the_results": {"notes": ["By Löwdin's projections, Ag's d orbitals hold 9.84 electrons, and dxy + dx²−y² − (dxz + dyz)/2 − dz² is +0.06, with z along the axis of Vzz. These counts move charge from anions to cations, so they compare only between sites with like neighbours, and to about 0.03 electron. A positive imbalance makes Vzz more positive, but uneven p orbitals, which aren't counted, often outweigh it.", "At P1 and P2, a coarser mesh of k-points may change the gradient by up to a quarter, or by 0.04 × 10²¹ V/m² where it is small.", "The remaining notes are on the crystal's structure and ground state.", "Another structure of this formula, a measured one (COD 1509504) in space group P2_1/c, lies 83 meV per atom below the crystal."]}, "run_times": {"this_property": ["r²SCAN single point with electric field gradients, 2 runs (6 atoms): 14 s (1,760 k-points) and 31 s (3,900 k-points) on 16 vCPUs (Intel Xeon).", "r²SCAN single point (6 atoms, 864 k-points): 48 s on 4 vCPUs (Intel Xeon).", "Together these used 15 vCPU-minutes."]}}